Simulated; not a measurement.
{"formula": "Ti4ZnAlO2", "space_group": "P-6m2", "property": "plasma frequency and Fermi velocity", "method": {"name": "r²SCAN", "program": "The DFT code and BoltzTraP2 26.3.1", "known_error": "In our tests on 28 metals, its plasma frequencies missed the measured ones by 13% in the median and were mostly too high, most of all in the magnets Fe and FeSn, at 1.7 and 2.6 times the measured."}, "notes": ["BoltzTraP2 interpolated the bands from 384 irreducible k-points. The sums over the Fermi surface are at 300 K, without spin–orbit coupling. The plasma frequency is Drude's, unscreened. All electrons are taken to have one mean free path λ, which isn't calculated. Correlations that make electrons heavier are left out.", "These are the figures of the magnetic order that is given, and can change much with that order.", "The remaining notes are on the crystal's structure and ground state.", "r²SCAN can give a metal moments that are too large, or that the real one lacks, and can choose the wrong order."], "caution": "The crystal's structure or ground state is in some doubt; see the notes after the results.", "values": {"plasma_frequency_eV": 2.03, "rms_fermi_velocity_1e5_m_per_s": 2.45, "resistivity_times_mean_free_path_1e-16_ohm_m2": 30.6, "lowest_plasma_frequency_eV": 1.46, "highest_plasma_frequency_eV": 2.26, "resistivity_times_mean_free_path_along_best_axis_1e-16_ohm_m2": 25.0, "resistivity_times_mean_free_path_along_worst_axis_1e-16_ohm_m2": 55.6, "spin_polarisation_of_current_percent": 13}, "structure": {"cell": {"a": 2.911, "c": 13.988}, "sites": [["Ti", "2g", 0, 0, 0.3424], ["Ti", "2h", "1/3", "2/3", 0.1561], ["Zn", "1a", 0, 0, 0], ["Al", "1d", "1/3", "2/3", 0.5], ["O", "2i", "2/3", "1/3", 0.2482]], "relaxed_in": "r²SCAN", "starting_structure": "a calculated one from the Open Quantum Materials Database"}, "ground_state": {"method": "r²SCAN", "program": "dft", "energy_above_hull_meV_per_atom": 116, "magnetic_order": "ferromagnetic", "kind_of_order_is_decided_in_this_method": false}, "notes_on_the_results": {"notes": ["The plasma frequency is 2.26 eV in the ab plane and 1.46 along c, with a root mean square of 2.03.", "The resistivity times λ is 25.0 × 10⁻¹⁶ Ω m² in the ab plane and 55.6 along c, with a harmonic mean of 30.6.", "The mean plasma frequency is 1.53 eV for the majority spin and 1.34 eV for the minority spin, which add in squares. In these sums the two spins have 0.22 and 0.12 states per eV and atom, with root-mean-square velocities of 2.30 and 2.70 × 10⁵ m/s. With one relaxation time, the current's spin polarisation is 13%, in favour of the majority spin.", "The remaining notes are on the crystal's structure and ground state.", "The magnetic order is undecided, since the lowest states are too close to rank with confidence."]}, "run_times": {"this_property": ["r²SCAN single point with band energies, 5 runs (8 atoms, 1,156 k-points, spin-polarised): from 20 s (bands at 156 k-points) to 46 s (bands at 320 k-points) on 16 vCPUs (Intel Xeon), summing to 2.9 min.", "BoltzTraP2, band interpolation and Boltzmann transport, 3 runs (8 atoms, 11 bands): from 4 s (156 irreducible k-points) to 5 s (384 irreducible k-points) on 4 vCPUs (AMD EPYC), summing to 14 s.", "Together these used 48 vCPU-minutes."]}}